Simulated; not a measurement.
{"formula": "SrPbO3", "space_group": "Pnma", "property": "an insulator's band gap by Slater's half-occupation idea, a semilocal stand-in for GW", "method": {"name": "the DFT-1/2 method, starting from the crystal as relaxed in r²SCAN", "program": "VASP 6.6.1; Quantum ESPRESSO 7.5 for the free atoms' tabulated potentials", "run_in": "PBEsol-1/2", "in_general": "Ferreira, Marques and Teles's method (2008) adds to PBEsol the change in an atom's potential on losing half an electron, cut off to give the widest gap. It is self-consistent, without spin–orbit coupling. Against Tran and Blaha's measured gaps (2017), ours average 0.3 eV too wide for 32 semiconductors (at worst 1.0), and too narrow for five wide-gap oxides (0.5), seven wide-gap halides (1.0), and copper(I) oxide and halides (0.9). Quantum ESPRESSO's atomic code gives that change in the potential, and VASP the levels. Our own scripts trim the change, add it to the PAW data, choose the shells and radii, and find the band edges.", "caveats": ["Its base functional and its rule for d shells were kept here partly because the alternatives overshot measured gaps further, and this crystal may have been among those compared."]}, "caution": "Some of these results are doubtful; see the notes after them.", "structure": {"cell": {"a": 6.013, "b": 8.355, "c": 5.876}, "sites": [["Sr", "4c", 0.0491, 0.25, 0.4875], ["Pb", "4a", 0, 0, 0], ["O", "4c", 0.4639, 0.25, 0.597], ["O", "8d", 0.2045, 0.5511, 0.7016]], "relaxed_in": "r²SCAN", "starting_structure": "a measured one from the Crystallography Open Database"}, "values": {"band_gap_in_PBEsol-1/2_in_eV": 1.6, "excess_of_the_least_direct_gap_over_the_band_gap_in_PBEsol-1/2_in_eV": 0}, "notes_on_the_results": {"notes": ["Band gap in PBEsol-1/2, by VASP, on the structure that r²SCAN gave: 1.60 eV, direct, at Γ.", "In plain PBEsol, the valence top's projection on the atoms' orbitals is 88% O p and 11% Pb d. Half an electron was taken from O 2p.", "The radius was scanned on a coarser k-mesh, where plain PBEsol gives a gap of 0.85 eV. With O 2p's potential cut off at 1.24, 1.45 and 1.70 Å, the gap is 1.49, 1.60 and 1.44 eV, so 1.43 Å was taken, at the peak of a curve through those.", "With the correction, Pb 5d holds 12% of the top on that mesh, short of the quarter from which a shell is corrected. Correcting it too would give 1.74 eV there, in place of 1.60. That threshold is only a convention, and a like crystal may fall on its other side.", "With the correction, the projection is 85% O p and 15% Pb d at the valence top, and 43% O p and 42% Pb s at the conduction bottom. Both edges have much O p in them. The correction lowers all of a shell's orbitals alike, so the method is unreliable for such a gap.", "Band gap in r²SCAN itself, by our DFT code in the ground state: 1.00 eV, direct, at Γ."], "on_the_method": {"caveats": ["With the correction, the projection is 85% O p and 15% Pb d at the valence top, and 43% O p and 42% Pb s at the conduction bottom. Both edges have much O p in them. The correction lowers all of a shell's orbitals alike, so the method is unreliable for such a gap."]}}, "run_times": {"this_calculation": ["VASP, PBEsol-1/2 ground state and band-edge search, with the coarser runs that choose the correction (20 atoms, 36 k-points): 9.2 min on 16 vCPUs (AMD EPYC)."]}}